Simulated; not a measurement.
{"fragment": "AlClF", "formula": "AlClF", "face": "Ni₂Al₃(10-11)", "about": "Part of a network of reactions for the thermal atomic layer deposition of Ni2Al3 on itself. The slab was cut from the crystal at rev-vdW-DF2's lattice (a = 4.023, c = 4.895 Å), and is 8.5 Å thick, with its lowest 56% of atoms held and Al outermost. In rev-vdW-DF2 it had the lowest surface energy of 27 endings of 9 low-index faces that aren't polar, each in its smallest cell, at chemical potentials midway between those of the film's equilibria with its two neighbouring solids. In rev-vdW-DF2's tests of this slab with Cl, CO and an adatom, a finer k-mesh than the energies' moved an energy of adsorption by up to 0.01 eV (0.9%), a wider cell (where the site was the same) by 0.01 eV (0.9%), and more held layers by 0.04 eV (2.9%), where the percentages are of those energies' mean size.", "method": "Plane-wave PAW DFT. rev-vdW-DF2 made the structures and vibrations, from starts that learned potentials proposed, and r²SCAN+rVV10, optB88-vdW and RPBE are single points on those structures. optB88-vdW is close kin to rev-vdW-DF2, so their agreement shows little, and RPBE has no dispersion, so it binds large fragments too weakly. A star marks what is adsorbed. Each fragment is alone in its cell on a clean face, where a film that grows is crowded and rough. Energies are electronic, with no zero-point energy unless they say so. The slab is Al60Ni30, with its lowest 50 atoms held, in a cell of 1.21 nm² by 25 Å, with a dipole correction. Its k-mesh is 2×2 shifted for structures and 3×3 for energies, which are extrapolated from a Gaussian smearing of 0.2 eV. Each energy had a search for lower electronic states. rev-vdW-DF2's also tested for a magnet, and the other methods have spin only where it found one. Free molecules and solids were relaxed in rev-vdW-DF2 too, in cells and meshes of their own, and each method has one cutoff for them and the slab. Atoms count as bonded within 1.22 times the sum of their covalent radii plus 0.1 Å, and hollows of different stacking aren't told apart. Wavenumbers are with the slab held still, so by the reduced mass the stretch of a bond to one of its atoms is too low, by up to about half where that atom is much the lighter.", "search": "The learned potential PET-MAD relaxed 112 starts, which were made by docking it at random sites. It then tried 64 changes to the lowest. Another learned potential relaxed 144 more starts. DFT relaxed 5 of the proposed structures.", "known_errors": ["Against 9 binding energies of H, O and small molecules on Ru, Rh and Ir, derived from measurements, the mean absolute error was 0.33 eV (29% of the mean size) in rev-vdW-DF2, 0.49 (43%) in r²SCAN+rVV10, 0.33 (29%) in optB88-vdW and 0.29 (25%) in RPBE. In rev-vdW-DF2, all of them were too strong. RPBE's error is mostly that of NH₃ and two alkanes, which it binds too weakly or not at all. In rev-vdW-DF2, 7 differences between them of over 0.2 eV (0.61 on average) were 25% off, and 100% had the right sign. So rev-vdW-DF2 missed our pass mark (0.2 eV and 25%, with differences under 50% off and 85% right in sign). Trends between faces are barely tested. No measured case had a halogen, a precursor or a large ligand, or was on Mo or a compound.", "In all 26 whole reactions that were checked against tabulated enthalpies (of metal halides, carbonyls and RuO₄), all four methods put the way from the gaseous precursor to the film too far uphill, by a mean 1.6 to 1.9 eV a molecule (47% to 57% of the mean size). Their spread doesn't show this error, and how it's shared among the steps is unknown.", "A random 75 early fragments were searched again, about three times as hard and from another seed. In rev-vdW-DF2 that found a state over 0.1 eV lower (3% of a mean formation energy) in 6 of them, by at most 0.8 eV. The larger ones among them had had about 50 to 65 starts on PET-MAD, where later ones have 112."], "first_starts_that_became_something_else_on_PET-MAD": {"AlF* + Cl*": 6, "AlCl* + F*": 3}, "formation_energy_eV": {"reaction": "Al(solid) + HCl(g) + HF(g) → AlClF* + H2(g)", "rev-vdW-DF2": -3.62, "r²SCAN+rVV10": -3.73, "optB88-vdW": -3.91, "RPBE": -3.2, "range": "0.71 eV, 20% of their mean size (0.29 eV without RPBE)", "signs": "agree"}, "in_rev-vdW-DF2": {"bonded": "Al to 3 Al; F to 1 Al", "bonds_to_the_slab_Å": {"Al1–Al(s)": [2.6, 2.74, 3.11], "F3–Al(s)": [1.86]}, "own_bonds_Å": {"Al1–Cl2": 2.12, "Al1–F3": 1.87}, "bader_charge_e": -0.87, "bader_charges_e": {"Al1": 0.92, "Cl2": -0.82, "F3": -0.97}, "work_function_eV": {"clean": 3.87, "with_it": 4.65}, "largest_move_of_a_slab_atom_Å": 0.31, "poses_and_their_eV_above_it_on_the_structures_mesh": [["Al to 3 Al; F to 1 Al", 0.0], ["Al to 4 Al; F to 1 Al", 0.0], ["Al to 4 Al; F to 1 Al", 0.05], ["Al to 4 Al; Cl to 1 Al", 0.11]], "structure_Å": "Al1 0.00 0.00 2.21; Cl2 -0.07 0.26 4.32; F3 1.81 -0.36 1.90; Al(s) -0.70 -1.41 0.14; Al(s) -1.22 1.42 0.22; Al(s) 2.22 -0.44 0.08"}, "run_times": ["a search for a fragment's poses with the learned potential PET-MAD (93 atoms): 453 s on 16 vCPUs (Intel Xeon).", "relaxations with a learned potential, and not DFT (93 atoms): 23 s on one shared H100.", "rev-vdW-DF2 relaxation of a slab, 6 runs (90 to 93 atoms): 31 to 158 s each on 16 vCPUs (AMD EPYC, Intel Xeon).", "rev-vdW-DF2 single point on a slab, with a search for lower electronic states, 4 runs (90 to 93 atoms): 43 to 650 s each on 16 vCPUs (AMD EPYC, Intel Xeon).", "r²SCAN+rVV10 single point on a slab, with a search for lower electronic states, 2 runs (90 to 93 atoms): 135 to 184 s each on 16 vCPUs (AMD EPYC).", "optB88-vdW single point on a slab, with a search for lower electronic states, 2 runs (90 to 93 atoms): 32 to 47 s each on 16 vCPUs (AMD EPYC).", "RPBE single point on a slab, with a search for lower electronic states, 2 runs (90 to 93 atoms): 42 to 70 s each on 16 vCPUs (AMD EPYC, Intel Xeon).", "rev-vdW-DF2 force constants of an adsorbate by finite differences in the DFT code (93 atoms): 279 s on 16 vCPUs (Intel Xeon)."]}